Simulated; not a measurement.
{"formula": "Y2AuZn3Ga4", "space_group": "P-4m2", "property": "plasma frequency and Fermi velocity", "method": {"name": "r²SCAN", "program": "The DFT code and BoltzTraP2 26.3.1", "known_error": "In our tests on 28 metals, its plasma frequencies missed the measured ones by 13% in the median and were mostly too high, most of all in the magnets Fe and FeSn, at 1.7 and 2.6 times the measured."}, "notes": ["BoltzTraP2 interpolated the bands from 276 irreducible k-points. The sums over the Fermi surface are at 300 K, without spin–orbit coupling. The plasma frequency is Drude's, unscreened. All electrons are taken to have one mean free path λ, which isn't calculated. Correlations that make electrons heavier are left out."], "values": {"plasma_frequency_eV": 4.97, "rms_fermi_velocity_1e5_m_per_s": 7.91, "resistivity_times_mean_free_path_1e-16_ohm_m2": 16.4, "lowest_plasma_frequency_eV": 4.58, "highest_plasma_frequency_eV": 5.15, "resistivity_times_mean_free_path_along_best_axis_1e-16_ohm_m2": 15.0, "resistivity_times_mean_free_path_along_worst_axis_1e-16_ohm_m2": 20.0}, "structure": {"cell": {"a": 4.131, "c": 10.715}, "sites": [["Y", "2g", 0, 0.5, 0.2508], ["Au", "1a", 0, 0, 0], ["Zn", "1b", 0.5, 0.5, 0], ["Zn", "2g", 0, 0.5, 0.637], ["Ga", "1c", 0.5, 0.5, 0.5], ["Ga", "1d", 0, 0, 0.5], ["Ga", "2g", 0, 0.5, 0.8591]], "relaxed_in": "r²SCAN", "starting_structure": "a calculated one from the Alexandria database"}, "ground_state": {"method": "r²SCAN", "program": "dft", "energy_above_hull_meV_per_atom": 27, "magnetic_order": "none"}, "notes_on_the_results": {"notes": ["The plasma frequency is 5.15 eV in the ab plane and 4.58 along c, with a root mean square of 4.97. On their own k-mesh, these sums have 0.28 states per eV and atom at the Fermi level.", "The resistivity times λ is 15.0 × 10⁻¹⁶ Ω m² in the ab plane and 20.0 along c, with a harmonic mean of 16.4."]}, "run_times": {"this_property": ["r²SCAN single point with band energies (10 atoms, 256 k-points, bands at 50 k-points): 23 s on 4 vCPUs (AMD EPYC).", "r²SCAN single point with band energies, 4 runs (10 atoms, 256 k-points): from 12 s (bands at 276 k-points) to 27 s (bands at 320 k-points) on 16 vCPUs (AMD EPYC), summing to 78 s.", "BoltzTraP2, band interpolation and Boltzmann transport, 3 runs (10 atoms, 5 bands): from 5 s (50 irreducible k-points) to 8 s (276 irreducible k-points) on 4 vCPUs (AMD EPYC), summing to 21 s.", "Together these used 24 vCPU-minutes."]}}